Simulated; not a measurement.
{"formula": "Rb3Sn2I5Cl2", "space_group": "I4/mmm", "property": "Mössbauer parameters", "of": {"nucleus": "119Sn"}, "method": {"name": "r²SCAN+rVV10", "program": "dft", "known_error": "In our tests its isomer shifts missed 27 measured ones by 0.12 mm/s on average, and its splittings were typically a quarter off, and too large for tin(II)."}, "notes": ["The parameters are for atoms at rest. Velocities are for the γ ray of 23.87 keV. The splitting has the sign of eQVzz, for the excited level's tabulated quadrupole moment Q of −132 mb (Stone, IAEA, INDC(NDS)-0833, 2021).", "The isomer shift is against CaSnO₃ or SnO₂, from the density at the nucleus by a straight line that is fitted to the measured shifts of 27 sites. How well it ranks similar crystals hasn't been tested.", "Spin–orbit coupling is left out, which can move the gradients at and beside Sn and I. In our tests it moved some heavy elements' by next to nothing, and Bi's in Bi₂Se₃ by over half.", "The remaining notes are on the crystal's structure and ground state.", "With spin–orbit coupling a gap in r²SCAN+rVV10 is usually too narrow, so it needn't be nearer the real one than the gap without."], "caution": "The crystal's structure or ground state is in some doubt; see the notes after the results.", "values": {"sites": {"Sn": {"isomer_shift_mm_per_s": 3.89, "quadrupole_splitting_mm_per_s": 0.1, "Vzz_1e21_V_per_m2": -1.18, "asymmetry": 0, "Vzz_axis": "along c (towards a neighbouring Cl)"}}}, "structure": {"cell": {"a": 6.177, "c": 28.424}, "sites": [["Rb", "2a", 0, 0, 0], ["Rb", "4e", 0, 0, 0.1835], ["Sn", "4e", 0, 0, 0.3872], ["I", "2b", 0, 0, 0.5], ["I", "8g", 0, 0.5, 0.1068], ["Cl", "4e", 0, 0, 0.2941]], "relaxed_in": "r²SCAN+rVV10", "starting_structure": "a calculated one from the Alexandria database"}, "ground_state": {"method": "r²SCAN+rVV10", "program": "dft", "energy_above_hull_meV_per_atom": 98, "magnetic_order": "none"}, "notes_on_the_results": {"notes": ["By Löwdin's projections, Sn's valence shell holds 1.91 s and 1.70 p electrons, of which the p orbital along the axis of Vzz holds 0.54 electrons, and the two across it 0.58 each on average. These counts move charge from anions to cations, so they compare only between sites with like neighbours, and to about 0.03 electron. In our tests an imbalance of under 0.2 electron followed the gradient poorly. In a few test crystals an s electron was worth about +3.6 mm/s of shift, and a p electron −0.4.", "The remaining notes are on the crystal's structure and ground state.", "At its size, the gap in r²SCAN+rVV10 is typically 20 to 40% too narrow, by our tests, and can be under half the real one."]}, "run_times": {"this_property": ["r²SCAN+rVV10 single point with electric field gradients (12 atoms, 72 k-points): 45 s on 4 vCPUs (Intel Xeon).", "r²SCAN+rVV10 single point (12 atoms, 72 k-points): 61 s on 4 vCPUs (Intel Xeon).", "Together these used 7.1 vCPU-minutes."]}}